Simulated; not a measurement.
{"formula": "FePt2Zn", "space_group": "I4/mmm", "property": "Bader charges", "method": {"name": "r²SCAN, with Bader's analysis of the density", "program": "our DFT code", "known_error": "In our tests on over 100 crystals, our DFT code's and VASP's mean charges of an element differed by 0.01 e in the median, and by about 0.3 e at most, in perchlorates, where our DFT code's match a calculation with all the electrons."}, "notes": ["A Bader charge is not an oxidation state: in a salt it's usually smaller, and in an alloy it also counts how the atoms share the space.", "Our own script averages the atoms' charges, and gives any maximum of the density on a bond between two like atoms of a non-metal or metalloid to those atoms.", "Electrons between the atoms, as in an electride, count as an atom's unless the density has a maximum there.", "The values leave out spin–orbit coupling.", "The remaining notes are on the crystal's structure and ground state.", "r²SCAN can give a metal moments that are too large, or that the real one lacks, and can choose the wrong order."], "values": {"mean_charges_e": {"Fe": 0.9, "Pt": -0.75, "Zn": 0.6}, "mean_basin_volumes_Å3": {"Fe": 9.9, "Pt": 18.1, "Zn": 10.2}}, "structure": {"cell": {"a": 3.971, "c": 7.155}, "sites": [["Fe", "2a", 0, 0, 0], ["Pt", "4d", 0, 0.5, 0.25], ["Zn", "2b", 0, 0, 0.5]], "relaxed_in": "r²SCAN", "starting_structure": "a calculated one from the Alexandria database"}, "ground_state": {"method": "r²SCAN", "program": "our DFT code", "energy_above_hull_meV_per_atom": 0, "magnetic_order": "ferromagnetic"}, "notes_on_the_results": {"notes": ["The remaining notes are on the crystal's structure and ground state.", "Spin–orbit coupling takes the ground state's density of states at the Fermi level from 0.21 to 0.25 per eV per atom."]}, "run_times": {"this_property": ["Our DFT code, r²SCAN single point with Bader charges (4 atoms, 3,888 k-points, spin-polarised): 1.8 min on 4 vCPUs (Intel Xeon)."]}}